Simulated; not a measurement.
{"formula": "Zr3Pd4Bi4", "space_group": "I-42m", "property": "spin–orbit splittings at the band edges", "method": {"name": "r²SCAN with spin–orbit coupling", "program": "dft", "known_error": "In our tests on 11 semiconductors with no atom heavier than tellurium, r²SCAN's split-off energies were typically 5% under the measured ones (in Carrier and Wei, arXiv:cond-mat/0403409), while its gaps are usually too narrow, and its spin splittings have had only one test against measurement (Sakano et al., arXiv:1205.3005)."}, "notes": ["The bands, and so the gap, were made self-consistent with spin–orbit coupling, with no atom moved.", "Coordinates of k are in the reciprocal axes of the conventional cell.", "The remaining notes are on the crystal's structure and ground state.", "Without spin–orbit coupling, the gap in r²SCAN of a compound of Pb, Bi or Po can be far wider than the real one, as it is in PbTe and Bi₂Te₃."], "caution": "Some of these results are doubtful; see the notes after them.", "structure": {"cell": {"a": 6.483, "c": 12.716}, "sites": [["Zr", "2a", 0, 0, 0], ["Zr", "4d", 0, 0.5, 0.25], ["Pd", "8i", 0.234, 0.234, 0.1298], ["Bi", "4c", 0, 0.5, 0], ["Bi", "4e", 0, 0, 0.2675]], "relaxed_in": "r²SCAN", "starting_structure": "a calculated one from the Open Quantum Materials Database"}, "values": {"r²SCAN_gap_without_the_coupling_eV": 0.46, "r²SCAN_gap_with_the_coupling_eV": 0.44, "valence_top_at": "near k = (0.52, 0.47, 0.01)", "conduction_bottom_at": "near k = (0.02, 0, 0.98)", "valence_spin_splitting_meV": 40, "valence_spin_splitting_coefficient_α_eV_Å": 0.56, "conduction_spin_splitting_meV": 12, "conduction_spin_splitting_coefficient_α_eV_Å": 0.39}, "ground_state": {"method": "r²SCAN", "program": "dft", "energy_above_hull_meV_per_atom": 0, "magnetic_order": "none"}, "notes_on_the_results": {"notes": ["In so narrow a gap the coupling may have inverted the bands, which this calculation doesn't check.", "Without the coupling, neither edge is a threefold level that lies clear of the other bands, so no split-off energy is given.", "Spins at the valence edge: the band's two branches lie 40 meV apart. The edge lies 0.037 Å⁻¹ from the zone-boundary point k = (0.5, 0.5, 0), where time reversal makes them meet, and 9.4 meV higher than the band there. Near that point they part by 2αk, with a linear coefficient α of 0.56 eV Å along [1 −1 0] and next to nothing across it. The spins keep mostly to one axis, along [1 1 0]. Their component along it makes up 100% of their squared length, with each direction of k weighted by its splitting squared. The points that are equivalent to it, or nearly, have other axes, and over them all the share is 50%. Rashba's pattern makes up 53% of the spins' squared length, with the same weights.", "Spins at the conduction edge: the band's two branches lie 12 meV apart. The edge lies 0.017 Å⁻¹ from the zone-boundary point k = (0, 0, 1), where time reversal makes them meet, and 1.7 meV lower than the band there. Near that point they part by 2αk, with a linear coefficient α of 0.39 eV Å across [0 0 1] and next to nothing along it. The spins turn the opposite way to k as k goes round the point, in Dresselhaus's pattern. Their component along any one axis makes up at most 50% of their squared length, with each direction of k weighted by its splitting squared. Rashba's pattern makes up 0% of the spins' squared length, with the same weights."]}, "run_times": {"this_property": ["r²SCAN+SOC single point with band energies (11 atoms, 75 k-points, with a search for the band edges over many further k-points): 57 s on 16 vCPUs (AMD EPYC)."]}}